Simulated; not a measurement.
{"formula": "ZrFe4P2", "space_group": "P4_2/mnm", "property": "dilute substitutional solute", "of": {"solute": "Y"}, "method": {"name": "r²SCAN supercell, relaxed in a fixed cell and corrected for its strain", "program": "dft", "known_error": "In pure non-magnetic metals, plain r²SCAN missed 22 measured heats of solution by 0.13 eV on average and up to 0.5, 32 changes of volume by 0.6 Å³ and up to 3.8, with transition metals' the worst, and 18 bindings with a vacancy by 0.07 eV and up to 0.2, and all three heats at saturation were 0.3 to 0.7 eV too high; no compound was checked; no magnet was checked in this functional."}, "notes": ["One atom of Y took the place of one of Zr or Fe or P in a ferromagnetic supercell of 56 atoms that repeats every 9.9 Å, and the atoms were relaxed in the fixed cell. Each of three unlike sites was calculated.", "The remaining notes are on the crystal's structure and ground state.", "r²SCAN can give a metal moments that are too large, or that the real one lacks, and can choose the wrong order."], "values": {"replaces": "Zr", "heat_of_solution_from_its_element_eV": -2.13, "chemical_potential_of_the_replaced_atom_for_that_heat_from_its_element_eV": -2.09, "heat_of_solution_at_saturation_eV": 0.5, "change_of_volume_Å3_per_solute_atom": 6.4}, "structure": {"cell": {"a": 7.029, "c": 3.637}, "sites": [["Zr", "2a", 0, 0, 0], ["Fe", "8i", 0.1598, 0.5898, 0], ["P", "4f", 0.289, 0.289, 0]], "relaxed_in": "r²SCAN", "starting_structure": "a calculated one from the Materials Project"}, "ground_state": {"method": "r²SCAN", "program": "dft", "energy_above_hull_meV_per_atom": 0, "magnetic_order": "ferromagnetic"}, "notes_on_the_results": {"notes": ["Its heat of solution on Zr is −2.13 eV, counted from hcp Y (space group P6_3/mmc, ferromagnetic in r²SCAN, unlike the real metal; the moments lower that metal by about 40 meV per Y atom), so dissolving it gives off heat. That is for the growth of the host that favours the solute most, with a chemical potential, counted from the element at 0 K, of −2.09 eV for Zr, in equilibrium with elemental Fe and solid ZrFe₅P₃ from our own calculations. The heat would be 2.12 eV on Fe and 4.61 eV on P, in the growth that favours each. So those differences needn't be site preferences. The Y prefers the site of Zr to that of Fe by 4.28 eV where the host is grown poorest in Zr, the site of Zr to that of Fe by 4.18 eV where it is poorest in Fe, and the site of Zr to that of Fe by 4.09 eV where it is poorest in P. At saturation the heat on Zr is 0.50 eV, with chemical potentials, counted from the elements at 0 K, of −2.62 eV for Y and −2.09 eV for Zr, in equilibrium with elemental Fe, solid ZrFe₅P₃ from our own calculations and solid YP from the Materials Project. That heat depends on how stable solid ZrFe₅P₃ really is, for which only a predicted structure was used. The higher the heat at saturation, the less dissolves.", "With the Y on Zr, relaxing moves the nearest atoms: 6 P by 0.03 Å outwards; 12 Fe by 0.02 Å outwards. The Y stays on the site, and as nearest neighbours has 6 P at 2.81 to 2.91 Å and 12 Fe at 3.09 to 3.12 Å. By the cell's stress and the host's bulk modulus, each atom of Y would swell the crystal by 6.4 Å³, or 50% of a mean atom's volume. For the fixed cell's strain, 0.02 eV has been taken off its energy there. The Y has next to no moment. It changes the crystal's net moment by +0.10 μB.", "On Fe the Y would change the volume by +18.4 Å³, has a moment of 0.17 μB against the host's, and has 6 Fe at 2.58 to 2.75 Å and 4 P at 2.59 to 2.99 Å. On P it would change the volume by +17.5 Å³, has a moment of 0.25 μB against the host's, and has 6 Fe at 2.56 to 2.61 Å and 2 Zr at 2.97 Å.", "No site between the atoms was calculated. Each cell was relaxed again after the Y had been pushed 0.3 Å off its place, so that no symmetry could hold it. That gained no more than 0.02 eV. A lower form may still have been missed. Zero-point motion and the entropy of vibrations are left out."]}, "run_times": {"this_property": ["Choice of a supercell: 1 s on 16 vCPUs (Intel Xeon).", "r²SCAN single point, 6 runs (spin-polarised): from 19 s (14 atoms, 800 k-points) to 11 min (56 atoms, 200 k-points) on 16 vCPUs, summing to 21 min.", "r²SCAN relaxation in a fixed cell, 9 runs (56 atoms, 3×3×3 k-mesh, spin-polarised): from 48 s (4 steps) to 3.5 min (6 steps) on 16 vCPUs, summing to 20 min.", "Together these used 11 vCPU-hours.", "Its runs, timed or not, include those on the perfect crystal, but not any shared ones behind its elements' energies and its competing phases."]}}